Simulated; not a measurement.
{"material": "Co(0001) on Y₂Si₂O₇(110) (thortveitite structure)", "family": "metal films on oxides and halides", "design": {"metal": "Co(0001)", "substrate": "Y2Si2O7(110)"}, "interface": "Co(0001) on Y₂Si₂O₇(110) (thortveitite structure)", "metal_structure": "hcp", "model": "A clean film on a clean face, at 0 K. It is strained to a common cell with at least six of its atoms to a layer, and never to a smaller one or a multiple of that, even where the two lattices match, so it usually meets the face at many different sites. The work of adhesion is the work to part them, or twice the metal's surface energy if that is less. The contact angle follows from it by the Young–Dupré equation.", "method": "r²SCAN+rVV10 with PAW at 450 eV, in the DFT code. The learned potential PET-MAD searched for the face's reconstruction and the film's placing, and DFT relaxed the lowest that it found, with the ceramic's lower half held and the film's outer layers rigid. There is no dipole correction. Each material's crystal and surface energy, and an insulator's band edges, were calculated once beforehand, and aren't among this design's timed runs.", "check_against_measurements": {"summary": "The work of adhesion was compared with published wetting, mostly read at second hand (Harding 1970, Ogino 1973, Li 1992, Gladkikh 2015, and others). Nearly all is of liquid drops, whose works were divided by 0.78, the median ratio of the liquids' measured tensions to the calculated surface energies. On 46 pairs, changes were 0.73 J/m² off, against 0.84 for predicting none, but changes of substrate alone were no better than predicting none, and Fe, Co and Ni on silica came out about 1 J/m² too low. So the least change is supported only for a change of metal. A single contact angle, fitted to all pairs, does better, at 0.60. Pairs that reacted in the laboratory were left out, though some are allowed here, such as Ti on MgO. The angle was not scored, and the height and the barrier are unchecked. Three pairs that were found later, on Y₂O₃ and BaTiO₃, were missed by 0.4 to 0.6 J/m², and leave those figures nearly as they are. Only 16 of the listed crystals were compared, so the rest are unchecked, as are films of Sb, Bi and compounds.", "properties": {"work of adhesion": {"bar": "missed, with an error in a change of 0.73 J/m² where at most 0.45 was allowed, and 73% of signs right where 80% were needed", "least_change_taken_as_resolved": "0.8 J/m²"}}, "failed": {"a work of adhesion's change between two substrates": "an error in a change of 0.68 J/m², against a bar of 0.45 and 0.60 for predicting no change"}}, "warnings": ["The pair was screened for reactions by a potential with no spin, which can miss this metal's."], "work_of_adhesion_J_per_m2": 1.1, "work_to_part_J_per_m2": 1.1, "work_to_part_before_sides_relax_J_per_m2": 1.43, "work_to_part_by_PET_MAD_J_per_m2": 1.23, "given_back_as_sides_relax_J_per_m2": {"film": 0.21, "ceramic": 0.12}, "contact_angle_degrees": 125, "metal_surface_energy_J_per_m2": 2.55, "ceramic_surface_energy_mean_of_both_faces_J_per_m2": 1.31, "first_layer_above_highest_ceramic_atom_angstrom": 2.17, "first_layer_to_nearest_ceramic_atom": {"Co–O": {"least_angstrom": 2.03, "mean_angstrom": 2.74, "film_atoms": 10, "film_atoms_near_the_least": 4, "near_means_within_angstrom": 0.35}, "Co–Y": {"least_angstrom": 2.81, "mean_angstrom": 3.31, "film_atoms": 10, "film_atoms_near_the_least": 3, "near_means_within_angstrom": 0.35}, "Co–Si": {"least_angstrom": 3.17, "mean_angstrom": 3.78, "film_atoms": 10, "film_atoms_near_the_least": 4, "near_means_within_angstrom": 0.35}}, "in_the_top_angstrom_of_a_cell_of_the_bare_face": "2 O, 1 Y and 1 Si", "area_angstrom2": 52.9, "film_principal_strains": [0.0515, -0.0441], "angle_as_laid_between_film_shortest_in_plane_bond_and_face_shortest_repeat_degrees": 0.0, "k_mesh": [5, 2, 1], "electron_barrier_with_HSE06_edges_eV": 2.5, "ceramic_HSE06_gap_on_its_mesh_eV": 6.62, "barrier_range_over_the_middle_atoms_eV": 0.45, "barrier_definition": "The bulk's HSE06 conduction edge, lined up on the electrostatic potential at the slab's middle atoms, less the slab's r²SCAN+rVV10 Fermi level. The range is the span of those atoms' line-ups. That span is between single sites of a thin, relaxed slab, and isn't the mean's error. In 173 test designs the innermost atoms alone moved the mean by at most about 0.25 eV.", "bulk_HSE06_and_r2SCAN_edges_seconds_on_16_CPUs": 20, "crystals": ["Y₂Si₂O₇ is indexed in C2/m, with a = 6.875 Å, b = 8.963 Å, c = 4.717 Å, β = 101.7°, as DFT relaxed it. It started from the Crystallography Open Database's entry 2013549, which PET-MAD relaxed first."], "structure_relaxed_by_PET_MAD": {"cell_angstrom": [[4.717, 0.0, 0.0], [-1.399, 11.209, 0.0], [0.0, 0.0, 28.537]], "elements": ["O", "O", "O", "O", "Y", "Y", "Si", "Si", "O", "O", "O", "O", "O", "O", "Si", "Si", "Y", "Y", "O", "O", "O", "O", "O", "O", "O", "O", "Y", "Y", "Si", "Si", "O", "O", "O", "O", "O", "O", "Si", "Si", "Y", "Y", "O", "O", "O", "O", "Co", "Co", "Co", "Co", "Co", "Co", "Co", "Co", "Co", "Co", "Co", "Co", "Co", "Co", "Co", "Co", "Co", "Co", "Co", "Co", "Co", "Co", "Co", "Co", "Co", "Co", "Co", "Co", "Co", "Co", "Co", "Co", "Co", "Co", "Co", "Co", "Co", "Co", "Co", "Co"], "positions_angstrom": [[1.794, 3.027, 5.726], [1.095, 8.632, 5.726], [0.268, 0.73, 5.5], [-0.432, 6.335, 5.5], [2.766, 4.925, 6.073], [2.067, 10.529, 6.073], [1.117, 1.747, 6.428], [0.417, 7.352, 6.428], [2.238, 0.748, 7.148], [1.538, 6.352, 7.148], [0.198, 2.3, 7.691], [-0.501, 7.905, 7.691], [3.421, 4.511, 8.093], [2.722, 10.116, 8.093], [4.29, 3.315, 8.805], [3.591, 8.92, 8.805], [2.632, 0.303, 9.303], [1.932, 5.908, 9.303], [0.745, 4.018, 9.692], [0.046, 9.622, 9.692], [3.341, 2.366, 9.723], [2.642, 7.97, 9.723], [1.226, 1.029, 10.882], [0.5, 6.621, 10.943], [3.069, 5.02, 11.104], [2.383, 10.614, 11.037], [1.905, 3.106, 11.408], [1.19, 8.717, 11.34], [0.298, 0.089, 11.83], [-0.407, 5.68, 11.919], [0.485, 4.528, 12.663], [-0.23, 10.161, 12.605], [4.409, 1.183, 12.883], [3.704, 6.697, 13.068], [2.476, 2.718, 13.621], [1.625, 8.289, 13.458], [3.597, 1.679, 14.205], [2.747, 7.373, 14.197], [1.234, 4.178, 14.788], [0.499, 9.767, 14.689], [4.624, 2.461, 15.168], [3.552, 8.428, 15.122], [3.07, 0.369, 15.008], [2.059, 6.226, 15.097], [5.393, 17.722, 17.057], [6.632, 15.584, 17.237], [3.055, 17.736, 17.266], [4.267, 15.561, 17.421], [5.496, 13.356, 17.287], [6.687, 11.229, 16.983], [3.14, 13.48, 17.082], [4.345, 10.985, 17.307], [4.234, 19.992, 17.323], [6.582, 20.032, 17.014], [4.242, 18.557, 19.113], [5.491, 16.445, 19.131], [6.566, 18.693, 19.058], [3.087, 16.422, 19.173], [4.331, 14.069, 19.149], [5.55, 11.851, 19.103], [6.698, 14.179, 19.104], [3.156, 11.969, 19.049], [3.031, 20.812, 19.12], [5.431, 20.966, 19.008], [5.427, 17.849, 21.033], [6.651, 15.607, 21.033], [3.069, 17.849, 21.033], [4.292, 15.607, 21.033], [5.515, 13.365, 21.033], [6.738, 11.124, 21.033], [3.157, 13.365, 21.033], [4.38, 11.124, 21.033], [4.204, 20.091, 21.033], [6.563, 20.091, 21.033], [4.234, 18.596, 23.037], [5.457, 16.355, 23.037], [6.592, 18.596, 23.037], [3.098, 16.355, 23.037], [4.321, 14.113, 23.037], [5.544, 11.871, 23.037], [6.68, 14.113, 23.037], [3.186, 11.871, 23.037], [3.01, 20.838, 23.037], [5.369, 20.838, 23.037]]}, "structure_relaxed_by_DFT": {"cell_angstrom": [[4.717, 0.0, 0.0], [-1.399, 11.209, 0.0], [0.0, 0.0, 28.537]], "elements": ["O", "O", "O", "O", "Y", "Y", "Si", "Si", "O", "O", "O", "O", "O", "O", "Si", "Si", "Y", "Y", "O", "O", "O", "O", "O", "O", "O", "O", "Y", "Y", "Si", "Si", "O", "O", "O", "O", "O", "O", "Si", "Si", "Y", "Y", "O", "O", "O", "O", "Co", "Co", "Co", "Co", "Co", "Co", "Co", "Co", "Co", "Co", "Co", "Co", "Co", "Co", "Co", "Co", "Co", "Co", "Co", "Co", "Co", "Co", "Co", "Co", "Co", "Co", "Co", "Co", "Co", "Co", "Co", "Co", "Co", "Co", "Co", "Co", "Co", "Co", "Co", "Co"], "positions_angstrom": [[1.794, 3.027, 5.726], [1.095, 8.632, 5.726], [0.268, 0.73, 5.5], [-0.432, 6.335, 5.5], [2.766, 4.925, 6.073], [2.067, 10.529, 6.073], [1.117, 1.747, 6.428], [0.417, 7.352, 6.428], [2.238, 0.748, 7.148], [1.538, 6.352, 7.148], [0.198, 2.3, 7.691], [-0.501, 7.905, 7.691], [3.421, 4.511, 8.093], [2.722, 10.116, 8.093], [4.29, 3.315, 8.805], [3.591, 8.92, 8.805], [2.632, 0.303, 9.303], [1.932, 5.908, 9.303], [0.745, 4.018, 9.692], [0.046, 9.622, 9.692], [3.341, 2.366, 9.723], [2.642, 7.97, 9.723], [1.215, 1.027, 10.858], [0.504, 6.623, 10.879], [3.061, 5.019, 11.073], [2.372, 10.615, 11.037], [1.895, 3.103, 11.394], [1.186, 8.713, 11.352], [0.283, 0.106, 11.826], [-0.413, 5.701, 11.863], [0.462, 4.55, 12.624], [-0.242, 10.177, 12.601], [4.393, 1.234, 12.849], [3.728, 6.79, 12.95], [2.418, 2.753, 13.582], [1.677, 8.339, 13.48], [3.547, 1.714, 14.163], [2.799, 7.368, 14.159], [1.176, 4.204, 14.716], [0.505, 9.777, 14.658], [4.518, 2.554, 15.134], [3.674, 8.332, 15.11], [2.966, 0.428, 14.942], [2.138, 6.166, 14.996], [5.395, 17.784, 17.138], [6.645, 15.626, 17.364], [3.084, 17.812, 17.388], [4.289, 15.608, 17.513], [5.486, 13.395, 17.452], [6.637, 11.209, 17.095], [3.172, 13.461, 17.144], [4.29, 11.096, 17.447], [4.287, 20.078, 17.46], [6.624, 20.068, 17.054], [4.284, 18.69, 19.323], [5.501, 16.536, 19.281], [6.6, 18.773, 19.154], [3.117, 16.507, 19.345], [4.34, 14.206, 19.359], [5.571, 11.953, 19.307], [6.722, 14.252, 19.265], [3.176, 12.061, 19.211], [3.048, 20.924, 19.316], [5.451, 21.034, 19.218], [5.398, 17.838, 21.321], [6.622, 15.596, 21.321], [3.04, 17.838, 21.321], [4.263, 15.596, 21.321], [5.486, 13.354, 21.321], [6.709, 11.112, 21.321], [3.128, 13.354, 21.321], [4.351, 11.112, 21.321], [4.175, 20.08, 21.321], [6.534, 20.08, 21.321], [4.204, 18.585, 23.325], [5.428, 16.343, 23.325], [6.563, 18.585, 23.325], [3.069, 16.343, 23.325], [4.292, 14.102, 23.325], [5.515, 11.86, 23.325], [6.651, 14.102, 23.325], [3.157, 11.86, 23.325], [2.981, 20.827, 23.325], [5.34, 20.827, 23.325]]}, "run_times": ["search of a film's placings with PET-MAD (84 atoms): 64 s on 16 vCPUs (Intel Xeon).", "r²SCAN+rVV10 relaxation of a slab, 5 runs (40 to 84 atoms): 44 to 752 s each on 16 vCPUs (AMD EPYC, Intel Xeon).", "r²SCAN+rVV10 levels of a slab (84 atoms): 92 s on 16 vCPUs (AMD EPYC)."]}